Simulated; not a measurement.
{"formula": "Ru", "space_group": "P6_3/mmc", "property": "the elastic constants, and the bulk, shear and Young's moduli, in a hybrid", "method": {"name": "small strains in a hybrid, starting from the crystal as relaxed in r²SCAN0", "program": "dft", "run_in": "r²SCAN0", "as_run": ["The DFT code strained the relaxed crystal in r²SCAN0. Its stresses are corrected for a coarse k-mesh by runs of r²SCAN. r²SCAN has next to no gap there, so that correction is rough. With unscreened exchange a metal's shear constants may be further off."], "in_general": "The crystal is strained slightly along each independent direction, in the hybrid that relaxed it and its own magnetic order. Each cell's atoms are relaxed on a coarse k-mesh, and r²SCAN's change of stress on a fine one corrects for that, except in a magnetic or correlated insulator, or where a strain nearly closes r²SCAN's gap. The moduli are Hill's means at 0 K. The DFT code relaxes the crystal and each strained cell's atoms, and gives the stresses. Our own scripts combine them and fit the constants.", "caveats": ["Those differ slightly, which adds to the error of any difference between the runs, and can by itself fail a check."]}, "caution": "Some of these results are doubtful; see the notes after them.", "values": {"bulk_modulus_in_GPa": 388, "shear_modulus_in_GPa": 246, "Young's_modulus_in_GPa": 609}, "structure": {"cell": {"a": 2.676, "c": 4.21}, "sites": [["Ru", "2c", "1/3", "2/3", 0.25]], "relaxed_in": "r²SCAN0", "starting_structure": "a measured one from the Crystallography Open Database"}, "notes_on_the_results": {"notes": ["The DFT code strained the relaxed crystal in r²SCAN0. Its stresses are corrected for a coarse k-mesh by runs of r²SCAN. r²SCAN has next to no gap there, so that correction is rough. With unscreened exchange a metal's shear constants may be further off.", "Elastic constants in GPa (atoms relaxed under strains of about 2%, x along a and y in the plane of a and b): C₁₁ = 700, C₁₂ = 223, C₁₃ = 214, C₃₃ = 795, C₄₄ = 240.", "A polycrystal, by Hill's mean: bulk modulus 388 GPa, shear modulus 246 GPa, Young's modulus 609 GPa, Poisson's ratio 0.24.", "With 3,179 k-points on the coarse mesh in place of 2,250, the bulk and shear moduli are 388 and 247 GPa, and single strains' stiffnesses move by up to 3%.", "Held at the hybrid's lattice and not its own, and with its atoms relaxed, r²SCAN gives a bulk modulus of 398 GPa and a shear modulus of 232 GPa."], "on_the_method": {"caveats": ["With 3,179 k-points on the coarse mesh in place of 2,250, the bulk and shear moduli are 388 and 247 GPa, and single strains' stiffnesses move by up to 3%."]}}, "run_times": {"this_calculation": ["r²SCAN relaxation in a fixed cell for the elastic constants, 5 runs (2 atoms, 18,000 k-points): from 5 s (1 step) to 66 s (3 steps) on 16 vCPUs, summing to 2.0 min.", "r²SCAN0 relaxation in a fixed cell for the elastic constants, 4 runs (2 atoms, 2,250 k-points): from 75 s (1 step) to 4.5 min (3 steps) on 16 vCPUs, summing to 12 min.", "r²SCAN single point for the elastic constants, 8 runs (2 atoms): from 7 s (2,250 k-points) to 21 s (3,179 k-points) on 4 vCPUs (Intel Xeon), summing to 1.8 min.", "r²SCAN single point for the elastic constants, 2 runs (2 atoms, 18,000 k-points): 15 to 17 s each on 4 vCPUs (Intel Xeon).", "r²SCAN single point for the elastic constants, 2 runs (2 atoms, 18,000 k-points): 8 to 13 s each on 16 vCPUs.", "r²SCAN0 single point for the elastic constants, 4 runs (2 atoms, 3,179 k-points): 40 s to 4.4 min each on 16 vCPUs, summing to 8.6 min.", "Together these used 6.2 vCPU-hours."]}}